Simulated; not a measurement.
{"formula": "KAl(BH4)4", "space_group": "Fddd", "property": "effective masses", "method": {"name": "r²SCAN without spin–orbit coupling or phonons, as the bare bands' conductivity masses, averaged over each edge's carriers at 300 K", "program": "The DFT code and BoltzTraP2 26.3.1", "known_error": "We have no test on bands as narrow as its holes', whose masses depend strongly on the functional, and whose real carriers often hop as small polarons, while in our tests the electrons' masses of 12 semiconductors were 8% off HSE06's."}, "notes": ["A carrier's mass is the harmonic mean over directions.", "The distance to the next band is the least at one k-point, among the states within 0.1 eV of the edge.", "Coordinates of k are in the reciprocal axes of the conventional cell.", "The remaining notes are on the crystal's structure and ground state.", "The gap in r²SCAN is typically 20 to 30% too narrow, by our tests."], "structure": {"origin_choice": 2, "cell": {"a": 9.733, "b": 12.135, "c": 14.653}, "sites": [["K", "8a", 0.125, 0.125, 0.125], ["Al", "8b", 0.125, 0.125, 0.625], ["B", "32h", 0.0233, 0.3074, 0.9774], ["H", "32h", 0.0149, 0.0469, 0.8049], ["H", "32h", 0.013, 0.3437, 0.7914], ["H", "32h", 0.0535, 0.0003, 0.6787], ["H", "32h", 0.1116, 0.279, 0.2909]], "relaxed_in": "r²SCAN", "starting_structure": "a calculated one from the Materials Project"}, "values": {"electron_mass_mₑ": 1.4, "electron_masses_by_direction_mₑ": {"along c": 0.92, "along a": 1.4, "along b": 3.1}, "electron_density_of_states_mass_mₑ": 2.6, "effective_density_of_conduction_states_at_300_K_per_cm3": 1.1e+20, "conduction_bottom_at": "near k = (0, 0.76, 0)", "distance_to_the_next_conduction_band_eV": 0.0, "hole_mass_mₑ": 3.8, "hole_masses_by_direction_mₑ": {"along a": 2.0, "along b": 6.8, "along c": 7.1}, "hole_density_of_states_mass_mₑ": 6.8, "effective_density_of_valence_states_at_300_K_per_cm3": 4.4e+20, "valence_top_at": "near k = (0, 0, 0.54)", "distance_to_the_next_valence_band_eV": 0.0}, "ground_state": {"method": "r²SCAN", "program": "dft", "energy_above_hull_meV_per_atom": 0, "magnetic_order": "none"}, "run_times": {"this_property": ["r²SCAN single point with band energies, 5 runs (44 atoms, 3×3×3 k-mesh): from 8 s (bands at 32 k-points) to 41 s (bands at 320 k-points) on 16 vCPUs (AMD EPYC), summing to 95 s.", "r²SCAN single point with band energies (44 atoms, 3×3×3 k-mesh, bands at 2 k-points): 10 s on 4 vCPUs (AMD EPYC).", "BoltzTraP2, band interpolation and Boltzmann transport (44 atoms, 11 bands, 456 irreducible k-points): 6 s on 4 vCPUs (AMD EPYC).", "Together these used 26 vCPU-minutes."]}}